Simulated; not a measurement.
{"formula": "MgZnNiTi3O9", "space_group": "P3", "property": "electric field gradients and quadrupole couplings", "method": {"name": "r²SCAN+U (U = 2.4 eV on Ni and 1.4 eV on Ti)", "program": "our DFT code", "known_error": "In our tests on 74 crystals, none a known magnet or with a U, 83 quadrupole couplings lay typically 10% from the measured ones, but small ones can be far off, and in four salts with nearly degenerate d orbitals Fe's Mössbauer splittings were mostly 1.6 to 3 times too large."}, "notes": ["The gradients are for atoms at rest. Vzz is the tensor's principal value of largest size. A coupling is the size of eQVzz/h, for the isotope's tabulated quadrupole moment Q (Stone, IAEA, INDC(NDS)-0833, 2021). A site's number counts its element's sites in the structure's order.", "The gradients are those of the magnetic state, whose order, uneven filling of the orbitals or slight distortion can give a site a gradient or an asymmetry that the structure's symmetry forbids. Where it makes a site's atoms differ, the largest is given. An NQR line leaves out the hyperfine field of that order, which would split it.", "The remaining notes are on the crystal's structure and ground state.", "In our tests on oxides of divalent Mn or Ni, the gap in r²SCAN with a U was mostly too narrow, by up to 1.8 eV.", "r²SCAN+U can choose the wrong magnetic order, or give one to a crystal that really has none."], "caution": "Some of these results are doubtful; see the notes after them.", "structure": {"cell": {"a": 5.058, "c": 13.861}, "sites": [["Mg", "1a", 0, 0, 0], ["Mg", "1b", "1/3", "2/3", 0.3322], ["Zn", "1a", 0, 0, 0.7125], ["Zn", "1c", "2/3", "1/3", 0.6578], ["Ni", "1b", "1/3", "2/3", 0.0379], ["Ni", "1c", "2/3", "1/3", 0.3705], ["Ti", "1a", 0, 0, 0.2089], ["Ti", "1a", 0, 0, 0.4971], ["Ti", "1b", "1/3", "2/3", 0.5406], ["Ti", "1b", "1/3", "2/3", 0.8325], ["Ti", "1c", "2/3", "1/3", 0.1638], ["Ti", "1c", "2/3", "1/3", 0.8743], ["O", "3d", 0.0175, 0.6473, 0.9338], ["O", "3d", 0.0201, 0.7049, 0.5988], ["O", "3d", 0.0357, 0.3522, 0.4397], ["O", "3d", 0.3141, 0.0166, 0.1071], ["O", "3d", 0.3518, 0.3141, 0.2665], ["O", "3d", 0.3705, 0.0176, 0.7746]], "relaxed_in": "r²SCAN+U (U = 2.4 eV on Ni and 1.4 eV on Ti)", "starting_structure": "a calculated one from the Materials Project"}, "values": {"sites": {"Mg1": {"Vzz_1e21_V_per_m2": 0.31, "asymmetry": 0.0, "isotope": "25Mg", "quadrupole_coupling_size_MHz": 1.48, "highest_NQR_line_MHz": 0.445}, "Mg2": {"Vzz_1e21_V_per_m2": 0.33, "asymmetry": 0.0, "isotope": "25Mg", "quadrupole_coupling_size_MHz": 1.61, "highest_NQR_line_MHz": 0.482}, "Zn1": {"Vzz_1e21_V_per_m2": 1.56, "asymmetry": 0.0, "Vzz_axis": "along c", "isotope": "67Zn", "quadrupole_coupling_size_MHz": 4.59, "highest_NQR_line_MHz": 1.38}, "Zn2": {"Vzz_1e21_V_per_m2": 2.43, "asymmetry": 0.0, "Vzz_axis": "along c", "isotope": "67Zn", "quadrupole_coupling_size_MHz": 7.18, "highest_NQR_line_MHz": 2.15}, "Ni1": {"Vzz_1e21_V_per_m2": 0.061, "asymmetry": 0.0, "isotope": "61Ni", "quadrupole_coupling_size_MHz": 0.24, "highest_NQR_line_MHz": 0.12}, "Ni2": {"Vzz_1e21_V_per_m2": 0.056, "asymmetry": 0.0, "isotope": "61Ni", "quadrupole_coupling_size_MHz": 0.219, "highest_NQR_line_MHz": 0.11}, "Ti1": {"Vzz_1e21_V_per_m2": 2.92, "asymmetry": 0.0, "isotope": "49Ti", "quadrupole_coupling_size_MHz": 17.4, "highest_NQR_line_MHz": 3.74}, "Ti2": {"Vzz_1e21_V_per_m2": 3.1, "asymmetry": 0.0, "isotope": "49Ti", "quadrupole_coupling_size_MHz": 18.5, "highest_NQR_line_MHz": 3.97}, "Ti3": {"Vzz_1e21_V_per_m2": 2.84, "asymmetry": 0.0, "isotope": "49Ti", "quadrupole_coupling_size_MHz": 17.0, "highest_NQR_line_MHz": 3.63}, "Ti4": {"Vzz_1e21_V_per_m2": 2.95, "asymmetry": 0.0, "isotope": "49Ti", "quadrupole_coupling_size_MHz": 17.6, "highest_NQR_line_MHz": 3.78}, "Ti5": {"Vzz_1e21_V_per_m2": 3.3, "asymmetry": 0.0, "isotope": "49Ti", "quadrupole_coupling_size_MHz": 19.7, "highest_NQR_line_MHz": 4.22}, "Ti6": {"Vzz_1e21_V_per_m2": 2.45, "asymmetry": 0.0, "isotope": "49Ti", "quadrupole_coupling_size_MHz": 14.7, "highest_NQR_line_MHz": 3.14}, "O1": {"Vzz_1e21_V_per_m2": -2.56, "asymmetry": 0.68, "isotope": "17O", "quadrupole_coupling_size_MHz": 1.59, "highest_NQR_line_MHz": 0.443}, "O2": {"Vzz_1e21_V_per_m2": 2.98, "asymmetry": 0.94, "isotope": "17O", "quadrupole_coupling_size_MHz": 1.85, "highest_NQR_line_MHz": 0.494}, "O3": {"Vzz_1e21_V_per_m2": 3.29, "asymmetry": 0.7, "isotope": "17O", "quadrupole_coupling_size_MHz": 2.04, "highest_NQR_line_MHz": 0.566}, "O4": {"Vzz_1e21_V_per_m2": 3.33, "asymmetry": 0.68, "isotope": "17O", "quadrupole_coupling_size_MHz": 2.06, "highest_NQR_line_MHz": 0.574}, "O5": {"Vzz_1e21_V_per_m2": -2.59, "asymmetry": 0.61, "isotope": "17O", "quadrupole_coupling_size_MHz": 1.6, "highest_NQR_line_MHz": 0.453}, "O6": {"Vzz_1e21_V_per_m2": 2.91, "asymmetry": 0.93, "isotope": "17O", "quadrupole_coupling_size_MHz": 1.8, "highest_NQR_line_MHz": 0.482}}}, "ground_state": {"method": "r²SCAN+U", "program": "our DFT code", "energy_above_hull_meV_per_atom": 12, "magnetic_order": "ferrimagnetic", "kind_of_order_is_decided_in_this_method": false}, "notes_on_the_results": {"notes": ["The gradient at Ni1 and Ni2 is less sure than the known error says. In our repeats of gradients over 0.3 × 10²¹ V/m² that passed our other checks, our DFT code's and VASP's sizes differed by over a quarter at 17 of 48 sites of Ni and 12 of 44 of Ir, against 4% of all others.", "Where the asymmetry is near 1, Vzz's sign and axis say little.", "The remaining notes are on the crystal's structure and ground state.", "The magnetic order is undecided, since the lowest states are too close to rank with confidence. Its opposed Ni moments are equal, as in an antiferromagnet, and it counts as ferrimagnetic only because no symmetry relates their sites."]}, "run_times": {"this_property": ["Our DFT code, r²SCAN+U single point with electric field gradients (30 atoms, 150 k-points, spin-polarised): 81 s on 16 vCPUs (AMD EPYC)."]}}